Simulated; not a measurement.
{"formula": "Pt6Zn5Ga", "space_group": "Immm", "property": "electric field gradients and quadrupole couplings", "method": {"name": "r²SCAN", "program": "dft", "known_error": "These runs use's own PAW data, which differ from the ground state's."}, "notes": ["The gradients are for atoms at rest. Vzz is the tensor's principal value of largest size. A coupling is the size of eQVzz/h, for the isotope's tabulated quadrupole moment Q (Stone, IAEA, INDC(NDS)-0833, 2021). A site's number counts its element's sites in the structure's order.", "Spin–orbit coupling is left out, which can move the gradients at and beside Pt. In our tests it moved some heavy elements' by next to nothing, and Bi's in Bi₂Se₃ by over half."], "caution": "Some of these results are doubtful; see the notes after them.", "values": {"sites": {"Pt1": {"Vzz_1e21_V_per_m2": 18.7, "asymmetry": 0.19, "Vzz_axis": "along b"}, "Pt2": {"Vzz_1e21_V_per_m2": 18.0, "asymmetry": 0.1, "Vzz_axis": "along b"}, "Zn1": {"Vzz_1e21_V_per_m2": -2.08, "asymmetry": 0.47, "isotope": "67Zn", "quadrupole_coupling_size_MHz": 6.15, "highest_NQR_line_MHz": 1.77}, "Zn2": {"Vzz_1e21_V_per_m2": -2.4, "asymmetry": 0.1, "isotope": "67Zn", "quadrupole_coupling_size_MHz": 7.07, "highest_NQR_line_MHz": 2.12}, "Zn3": {"Vzz_1e21_V_per_m2": -2.77, "asymmetry": 0.27, "isotope": "67Zn", "quadrupole_coupling_size_MHz": 8.16, "highest_NQR_line_MHz": 2.41}, "Ga": {"Vzz_1e21_V_per_m2": -2.77, "asymmetry": 0.26, "isotope": "69Ga", "quadrupole_coupling_size_MHz": 11.5, "highest_NQR_line_MHz": 5.79}}}, "structure": {"cell": {"a": 4.029, "b": 7.017, "c": 12.081}, "sites": [["Pt", "4g", 0, 0.2593, 0], ["Pt", "8l", 0, 0.2452, 0.3342], ["Zn", "2b", 0, 0.5, 0.5], ["Zn", "4i", 0, 0, 0.1629], ["Zn", "4j", 0.5, 0, 0.3262], ["Ga", "2c", 0.5, 0.5, 0]], "relaxed_in": "r²SCAN", "starting_structure": "a calculated one from the Alexandria database"}, "ground_state": {"method": "r²SCAN", "program": "dft", "energy_above_hull_meV_per_atom": 4, "magnetic_order": "none"}, "notes_on_the_results": {"notes": ["By Löwdin's projections in the DFT code, Pt1's d orbitals hold 9.22 electrons, and dxy + dx²−y² − (dxz + dyz)/2 − dz² is −0.06, with z along the axis of Vzz; Pt2's d orbitals hold 9.26 electrons, and dxy + dx²−y² − (dxz + dyz)/2 − dz² is −0.06, with z along the axis of Vzz. These counts move charge from anions to cations, so they compare only between sites with like neighbours, and to about 0.03 electron. A positive imbalance makes Vzz more positive, but uneven p orbitals, which aren't counted, often outweigh it.", "The gradient at Pt1 and Pt2 is what is left of large parts that cancel.", "At Zn1, Zn2, Zn3 and Ga, a coarser mesh of k-points may change the gradient by up to a quarter, or by 0.04 × 10²¹ V/m² where it is small.", "We haven't compared a gradient at Pt1 and Pt2 with measurement, so the known error doesn't cover it."]}, "run_times": {"this_property": ["r²SCAN single point with electric field gradients (12 atoms, 1,080 k-points): 88 s on 4 vCPUs (Intel Xeon).", "r²SCAN single point with electric field gradients on a coarser k-mesh as a check (12 atoms, 480 k-points): 58 s on 4 vCPUs (Intel Xeon).", "r²SCAN single point (12 atoms, 480 k-points): 50 s on 4 vCPUs (AMD EPYC).", "Together these used 13 vCPU-minutes."]}}